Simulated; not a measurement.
{"property": "migration barrier of a dopant or an impurity", "host": "GaP", "host_structure": "zinc-blende", "guest": "W", "defect": "interstitial W", "charge": 0, "unpaired_electrons": 0, "choice_of_charge": "A rough first look in r²SCAN tried the charges +4, +3, +2, +1 and 0. This one was taken as the lowest of those over part of the gap. It needn't be the stable one at a given Fermi level.", "definition": "The highest point of the lowest path that was found on which the guest can travel without end in at least one direction, counted from the defect's lowest form (a form is a relaxed local minimum), at a fixed charge and spin. As for diffusion in equilibrium, the path needn't pass through that form, though a guest that starts there has to get out of it first. The guest may take a host atom's site while that atom stays beside it (within 3.3 Å for the lowest form, unless the path has a lower one, and about 4.7 Å on the way, or 0.3 Å more in the larger cell). It leaves out the energy to form the defect, and any trapping at others.", "method": "Plane-wave PAW DFT in our DFT code, on the host's r²SCAN lattice, with the supercell fixed and all atoms free. Forms were relaxed from many starts and joined by climbing-image elastic bands, in r²SCAN at 420 eV, in 64 sites with 2×2×2 k-points. The search then went on from its low forms and hops in 216 sites with one mean-value k-point. In all it took 219 relaxations and 171 bands in r²SCAN. r²SCAN's barrier is from single points on the deciding structures, at 520 eV with 2×2×2 k-points. HSE06's adds to each of those the change from r²SCAN to HSE06 in the 64-site cell, where both relaxed the forms and the bands. HSE06 had no search of its own. The barrier has no spin polarisation. Single points at 420 eV, with the searches' k-points, then tested the lowest form and the highest saddle against r²SCAN's triplet and, if that lay under 2.5 eV above, against a start with opposite spins. Warnings about magnetism can come from those. There is no zero-point, thermal, spin–orbit or added dispersion term.", "known_errors": "Against measured barriers of interstitials, r²SCAN missed 13 in covalent semiconductors, mostly silicon, by 0.11 eV on average (at worst 0.75 too low); 5 of H, Li and He in TiO₂, SnO₂ and In₂O₃ by 0.42 eV on average (at worst 1.15 too low); and 10 loosely measured ones, most in nitrides, by 0.43 eV on average (at worst 1.15 too low). HSE06 did about as well. None was of a halogen or in HfO₂, ZrO₂ or Al₂O₃, and a measured barrier can include trapping or be along a harder direction. The search can miss a lower form or path. A second one, with other random starts and twice the effort, moved 3 of 97 barriers by over 0.1 eV. VASP, on the same structures, came within 0.02 eV of 18 r²SCAN barriers of closed-shell defects in hosts with a gap, on average, and 0.11 at worst.", "doubts": ["Some of these results are doubtful; see the notes after them."], "migration_barrier_eV": {"r2SCAN": 2.24, "HSE06": 2.35}, "r2SCAN_barrier_is_for_travel": "in all three dimensions", "directions": {"about": "These are r²SCAN's as relaxed, and those by extent count from form A. Directions and planes are in the conventional cell, and stand for their equivalents, which together may span more dimensions than one path does. All but the lowest had a lighter search, and so are upper bounds.", "r2SCAN_barriers_by_extent_of_travel_eV": {"in all three dimensions": 2.22}}, "path": {"about": "Structures and energies here are r²SCAN's as relaxed, before the final single points, and energies count from form A. A letter stands for all of a form's copies by symmetry, and a hop may be taken either way. Up to five of the lowest forms are listed, with those on the path. Other atoms than those named may lie well off their sites.", "forms": {"A": {"r2SCAN_energy_eV": 0.0, "is": "W between the sites. Nearest to the guest are 4 Ga at 2.53 Å and 6 P at 2.72 Å."}, "B": {"r2SCAN_energy_eV": 0.36, "is": "W on a site of Ga, with a displaced Ga atom 2.5 Å from it. Nearest to the guest are 4 P at 2.36 to 2.39 Å and 1 Ga at 2.45 Å."}, "C": {"r2SCAN_energy_eV": 1.18, "is": "W on a site of Ga, with a displaced Ga atom 2.6 Å from it. Nearest to the guest are 4 P at 2.33 to 2.40 Å and 1 Ga at 2.63 Å."}, "D": {"r2SCAN_energy_eV": 1.32, "is": "W between the sites. Nearest to the guest are 3 P at 2.39 to 2.40 Å, 3 Ga at 2.51 to 2.52 Å and 1 P at 2.82 Å."}, "E": {"r2SCAN_energy_eV": 1.35, "is": "W between the sites. Nearest to the guest are 4 P at 2.34 to 2.56 Å, 1 Ga at 2.43 Å and 4 Ga at 2.85 to 2.87 Å."}}, "hops": [{"hop": 1, "between": ["A", "D"], "largest_moves": "W by 1.9 Å", "r2SCAN_energies_along_it_eV": [0.0, 0.69, 1.66, 2.22, 2.02, 1.48, 1.28], "is_the_highest": true, "its_moments_or_occupations_change_on_the_way": true}, {"hop": 2, "between": ["D", "E"], "largest_moves": "W by 0.4 Å and P by 0.4 Å", "r2SCAN_energies_along_it_eV": [1.27, 1.29, 1.35, 1.39, 1.34]}], "a_sequence_of_hops_that_repeats": [1, 2, 2, 1], "at_the_highest_saddle": "Nearest to the guest are 3 P at 2.33 to 2.52 Å, 1 Ga at 2.35 Å and 2 Ga at 2.69 to 2.70 Å."}, "other_spins_with_energies_over_this_lowest_form": [{"unpaired_electrons": 2, "lowest_form_eV": {"r2SCAN_in_the_smaller_cell": 0.97}, "top_of_its_path_eV": {"r2SCAN_in_the_smaller_cell": 2.0}}, {"unpaired_electrons": 4, "lowest_form_eV": {"r2SCAN": 1.12, "HSE06": 1.15}, "top_of_its_path_eV": {"r2SCAN": 1.76, "HSE06": 1.84}}], "r2SCAN_as_relaxed_by_sites_in_the_supercell_eV": {"64": 2.26, "216": 2.22, "64, for the larger cell's form and saddle": 2.26}, "structures": {"about": "The cells are the host's r²SCAN ones. The atoms are those within 4.5 Å of the guest, in Å from it, as r²SCAN relaxed them. The saddle needn't lie beside the lowest form.", "space_group": "F-43m (216)", "conventional_cell_ang": [[5.451, 0.0, 0.0], [0.0, 5.451, 0.0], [0.0, 0.0, 5.451]], "supercell_ang": [[0.0, -16.353, 0.0], [-16.353, 0.0, 0.0], [0.0, 0.0, -16.353]], "lowest_form": ["W 0.00 0.00 0.00", "Ga 1.46 -1.46 1.46", "Ga -1.46 -1.46 -1.46", "Ga -1.46 1.46 1.46", "Ga 1.46 1.46 -1.46", "P 0.00 0.00 2.72", "P 2.72 0.00 0.00", "P 0.00 -2.72 0.00", "P -2.72 0.00 0.00", "P 0.00 0.00 -2.72", "P 0.00 2.72 0.00", "Ga 1.36 -4.07 -1.37"], "highest_saddle": ["W 0.00 0.00 0.00", "P -0.22 2.04 -1.10", "Ga -2.00 0.85 0.88", "P -0.23 -1.10 2.06", "P 2.23 -0.85 -0.83", "Ga 0.89 0.43 -2.50", "Ga 0.89 -2.50 0.47", "P -2.90 -0.85 -0.83", "P 2.28 1.79 1.82", "Ga 1.00 3.27 0.46", "Ga 1.00 0.43 3.30", "Ga -1.68 -2.28 -2.26", "Ga 3.71 0.45 0.48", "P -0.42 -0.98 -3.78", "P -0.42 -3.79 -0.95", "Ga -1.78 3.23 -2.33", "Ga -1.79 -2.35 3.25"]}, "notes_on_the_results": {"doubts": ["If the spin changes on the way, to 2 unpaired electrons, the barrier in r²SCAN in the smaller cell could be as low as 2.00 eV. The crossing between the spins wasn't calculated.", "If the spin changes on the way, to 4 unpaired electrons, the barrier in r²SCAN could be as low as 1.76 eV. The crossing between the spins wasn't calculated.", "If the spin changes on the way, to 4 unpaired electrons, the barrier in HSE06 could be as low as 1.84 eV. The crossing between the spins wasn't calculated."]}, "warnings_in_any_run_including_those_set_aside": {"cutoff_below_recommended": "The cutoff of 420 eV is below the recommended 500 eV.", "changed_orbitals": "An atom's p, d or f electrons moved to other orbitals or atoms between two SCF runs.", "neb_electronic_states": "The barrier may be based on energies from two different electronic states.", "neb_end_point": "The last end point has a residual force of 0.0564 eV/Å, so the barrier from this end point is underestimated.", "lost_moment": "An atom or the cell lost its initial magnetic moment.", "barrier_in_doubt": "The path is highest at an end point, so it has no barrier, to the accuracy of force_tolerance."}, "run_times": ["a first look at one charge, with several r²SCAN relaxations side by side, in our DFT code (65 atoms): 1,124 s on 16 vCPUs (AMD EPYC).", "a stretch of the search, which is many r²SCAN relaxations and elastic bands, in our DFT code, 24 runs (65 to 217 atoms): 633 to 7,995 s each on 16 vCPUs (AMD EPYC).", "r²SCAN single point, in our DFT code, 12 runs (65 atoms): 23 to 119 s each on 16 vCPUs (AMD EPYC).", "r²SCAN single point, at the higher cutoff and on the finer mesh, in our DFT code, 8 runs (217 atoms): 380 to 728 s each on 16 vCPUs (AMD EPYC).", "relaxations in r²SCAN and then in HSE06, in our DFT code, 3 runs (65 atoms): 172 to 949 s each on 16 vCPUs (AMD EPYC).", "elastic bands in r²SCAN and then in HSE06, with their ends' relaxations, in our DFT code, 5 runs (65 atoms): 1,764 to 2,366 s each on 16 vCPUs (AMD EPYC, Intel Xeon).", "HSE06 single point, in our DFT code, 2 runs (65 atoms): 394 to 465 s each on 16 vCPUs (AMD EPYC, Intel Xeon).", "r²SCAN single points that test a closed shell against spin-polarised states, in our DFT code (217 atoms): 1,006 s on 16 vCPUs (AMD EPYC).", "r²SCAN and HSE06 single points that test a closed shell against spin-polarised states, in our DFT code, 2 runs (65 atoms): 1,046 to 1,518 s each on 16 vCPUs (AMD EPYC).", "a stretch of the search, which is many r²SCAN relaxations and elastic bands, in our DFT code, 3 runs (217 atoms): 2,737 to 8,722 s each on 32 vCPUs (Intel Xeon).", "r²SCAN single point, at the higher cutoff and on the finer mesh, in our DFT code (217 atoms): 372 s on 32 vCPUs (AMD EPYC).", "elastic bands in r²SCAN and then in HSE06, with their ends' relaxations, in our DFT code (65 atoms): 3,374 s on 32 vCPUs (Intel Xeon)."]}